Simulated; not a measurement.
{"formula": "Ta2N", "space_group": "P-31m", "property": "Raman spectrum", "method": {"name": "harmonic modes at Γ, from force constants by perturbation theory in r²SCAN", "program": "The DFT code, with our own scripts for the modes and their symmetries", "known_error": "In our tests on 8 metals, half of 23 measured Raman lines were met within 2.1%, but three were 13 to 15% off."}, "notes": ["The lines' areas aren't calculated.", "The k-points can move a metal's low modes far: in our tests a denser mesh raised one by half in one metal, and made a large imaginary one real in another.", "The values leave out spin–orbit coupling."], "caution": "Some of these results are doubtful; see the notes after them.", "values": {"lines_allowed_by_symmetry": 6, "strongest_line_cm-1": null, "strongest_line_percent_of_area": null, "strongest_line_efficiency_1e-9_per_cm_per_sr": null, "total_efficiency_1e-9_per_cm_per_sr": null, "lines": [{"frequency_cm-1": 114, "symmetry": "Eg", "kinetic_energy_and_motion": "Ta 100%"}, {"frequency_cm-1": 156, "symmetry": "Eg", "kinetic_energy_and_motion": "Ta 100%"}, {"frequency_cm-1": 168, "symmetry": "A1g", "kinetic_energy_and_motion": "Ta 100%"}, {"frequency_cm-1": 176, "symmetry": "Eg", "kinetic_energy_and_motion": "Ta 98%"}, {"frequency_cm-1": 247, "symmetry": "A1g", "kinetic_energy_and_motion": "Ta 100%"}, {"frequency_cm-1": 591, "symmetry": "Eg", "kinetic_energy_and_motion": "N 98%; stretches Ta–N"}], "optical_modes_by_where_symmetry_allows_them": {"Raman": "2A1g + 4Eg", "infrared": "3A2u + 4Eu", "neither Raman nor infrared": "A1u + 2A2g"}}, "structure": {"cell": {"a": 5.292, "c": 4.928}, "sites": [["Ta", "6k", 0.3333, 0, 0.2466], ["N", "1a", 0, 0, 0], ["N", "2d", "1/3", "2/3", 0.5]], "relaxed_in": "r²SCAN", "starting_structure": "a calculated one from the Materials Project"}, "ground_state": {"method": "r²SCAN", "program": "dft", "energy_above_hull_meV_per_atom": 0, "magnetic_order": "none"}, "notes_on_the_results": {"notes": ["In r²SCAN the crystal has no gap, so any laser would be in resonance.", "A separate calculation of its harmonic spectrum, by frozen waves, found no imaginary mode at its own wavevectors."]}, "run_times": {"this_property": ["r²SCAN DFPT Γ-point phonons with their ground state (9 atoms, 10×10×10 k-mesh): 12 min on 16 vCPUs (AMD EPYC)."]}}